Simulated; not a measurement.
{"formula": "ZnBeTe2", "space_group": "Pmn2_1", "property": "point defect", "of": {"defect": "interstitial Be"}, "method": {"name": "HSE06 supercell at one k-point, with the atoms held where r²SCAN+rVV10 left them after a search in PBEsol, and corrected for its size", "program": "VASP 6.6.1, with our DFT code for the band gap and the permittivities, and pydefect 0.10.1 for the correction"}, "notes": ["Charges from +2 to −2 were calculated, in a supercell of 48 atoms whose images lie 9.9 Å apart. There, at one mean-value k-point, away from Γ, VASP relaxed 32 defect structures with PBEsol, and then, with r²SCAN+rVV10, the best at each charge that the defect held. A relaxation stops, often at its first step in the second functional, once it is predicted to gain under 4 meV more in the first or 8 meV in the second, and that gain is counted. One that runs out of steps may have up to 50 meV left. The size correction (after Kumagai and Oba) uses a static permittivity of 9.0 to 9.3 by axis.", "Each charge's spin was chosen at a k-point that splits degenerate levels, and in PBEsol unless another came close there, so a higher one may be the true one. Only its likeliest places were calculated, so a lower one may have been missed. Only the nearest neighbours are listed, so longer bonds may be left out.", "The remaining notes are on the crystal's structure and ground state.", "The gap in r²SCAN+rVV10 is typically 20 to 30% too narrow, by our tests.", "With spin–orbit coupling a gap in r²SCAN+rVV10 is usually too narrow, so it needn't be nearer the real one than the gap without."], "caution": "Some of these results are doubtful; see the notes after them.", "values": {"host_band_gap_eV": 2.57, "stable_charges": [2, 1, 0, -2], "transition_levels": [{"charges": "+2/+1", "above_valence_band_eV": 0.55, "below_conduction_band_eV": 2.02}, {"charges": "+1/0", "above_valence_band_eV": 0.99, "below_conduction_band_eV": 1.58}, {"charges": "0/-2", "above_valence_band_eV": 2.28, "below_conduction_band_eV": 0.29}]}, "structure": {"cell": {"a": 4.121, "b": 7.19, "c": 6.796}, "sites": [["Zn", "2a", 0, 0.0901, 0], ["Be", "2a", 0, 0.4222, 0.4972], ["Te", "2a", 0, 0.1013, 0.3837], ["Te", "2a", 0, 0.4316, 0.8623]], "relaxed_in": "r²SCAN+rVV10", "starting_structure": "a calculated one from the Alexandria database"}, "ground_state": {"method": "r²SCAN+rVV10", "program": "our DFT code", "energy_above_hull_meV_per_atom": 24, "magnetic_order": "none"}, "notes_on_the_results": {"notes": ["VASP then ran HSE06 on seven of the defect's structures and on the perfect cell, with the atoms held. Those are the states that were stable in r²SCAN or might become so, and the hybrid hasn't tested any other charge. The valence-band top is the perfect cell's highest level, moved by r²SCAN's step from its k-point to the true top, and the gap of 2.6 eV is HSE06's by our DFT code. These values leave out spin–orbit coupling, which narrows the ground state's gap by 0.25 eV.", "As the Fermi level rises through the gap, the defect's charge goes from +2 to +1, then 0, then −2. (+2/+1) lies 0.55 eV above the valence-band top and 2.02 eV below the conduction-band bottom. (+1/0) lies 0.99 eV above the valence-band top and 1.58 eV below the conduction-band bottom. (0/−2) lies 2.28 eV above the valence-band top and 0.29 eV below the conduction-band bottom. It takes more than one electron at once (negative U), and there the charge −1 lies 0.55 eV higher.", "Counting from the valence-band top, the study from r²SCAN+rVV10's energies, in the same gap, has (+2/+1) at 0.56 eV; (+1/0) at 0.92 eV; (0/−2) at 2.24 eV.", "At a charge of +2, it has 3 Te at 2.36 to 2.39 Å, 2 Be at 2.62 Å and 1 Zn at 2.66 Å. At a charge of +1, with one unpaired electron and 46% of the atoms' spin on one Zn, it has 4 Te at 2.47 to 2.51 Å and 1 Zn at 2.66 Å, and one Zn atom has moved 2.6 Å away from it. At a charge of 0, it has 4 Te at 2.47 to 2.52 Å and 1 Zn at 2.65 Å, and one Zn atom has moved 2.7 Å away from it. At a charge of −2, it has 1 Be at 2.24 Å, 2 Zn at 2.32 to 2.70 Å and 3 Te at 2.49 Å, and one Zn atom has moved 3.2 Å off its site.", "Where this defect's charge is −1, an atom has left its site, or a carrier lies some way off, so the defect has no clear centre. The size correction's point charge is then put at whichever of several places, among the defect's parts, makes the correction largest. One point charge describes so extended a defect only roughly, so that energy and its levels are less sure.", "That near the conduction-band bottom, and at so high a charge, (0/−2) may not lie in the gap at all, given the error of the correction for the cell's size. At a charge of −2 the defect has more electrons than its kind usually holds. The extra electrons may be trapped on the host's atoms beside it, and no run shows whether they would be lower if trapped far away. At a charge of −2, besides the usual starting structures, one of the structures began with this Be in the void that the usual ones gave it at a charge of 0, and one in another void that was used for the positive charges. In PBEsol and r²SCAN+rVV10 together, no such starting structure gave a clearly lower state that holds its charge. At −2, r²SCAN+rVV10 relaxed more than one structure, and the first was kept unless another lay over 0.05 eV lower, both with and without the size correction. At charges of +2, 0 and −2, twelve of the structures began with this Be exchanged with a nearby Zn. Low-lying results were relaxed at neighbouring charges too. The promising ones were relaxed with r²SCAN+rVV10 too, and were to count only where they lay over 0.05 eV below the best other structure. In VASP's runs with r²SCAN+rVV10, those led to a lower structure than the rest of the search did, by 0.50 eV at +1, 0.54 eV at 0 and 0.45 eV at −2. At +1 and −2 the hybrid was run both on the best of those structures and on the best other one, and took the lower by its own energies. At +1, 0 and −2 this Be has taken the place of one Zn, and lies 0.04 to 1.06 Å from that site. So the defect is there really Be on Zn's site, with an interstitial Zn 2.65 to 2.70 Å away. At +1 that Zn has 3 Be at 2.61 to 2.66 Å, 6 Te at 2.88 to 3.09 Å and 2 Zn at 3.35 Å. No barrier between the forms was calculated, so a higher one may persist, with other levels. Not every stable charge has that form, and a level between two forms holds only in equilibrium, since the atoms have to change places. Once this Be has the site of one Zn, and that atom lies about 4.5 Å away or more, the two are taken as separate defects, and aren't counted here. Those may together cost less.", "HSE06 often makes so wide a gap too narrow, by a few tenths of an eV or, in the widest, by over 2 eV, so levels may lie further from one edge or both than is given, and one just inside the true gap may be missed."], "on_the_method": {"known_error": "This sort of defect wasn't checked systematically, but donors' levels deeper than 0.1 eV were 0.3 eV from measured ones on average, and anion vacancies' 0.5 eV."}}, "run_times": {"this_property": ["Our DFT code, r²SCAN single point, 2 runs (8 atoms): 4 s (54 k-points) and 10 s (180 k-points) on 4 vCPUs (AMD EPYC).", "Our DFT code, r²SCAN single point with band energies, 4 runs (8 atoms, 54 k-points): from 6 s (bands at 7 k-points) to 14 s (bands at 78 k-points) on 4 vCPUs (AMD EPYC), summing to 34 s.", "Our DFT code, HSE06 single point with band energies (8 atoms, 54 k-points, bands at 3 k-points): 48 s on 16 vCPUs (AMD EPYC).", "Our DFT code, r²SCAN single point with band energies (8 atoms, 108 k-points, bands at 4 k-points): 16 s on 4 vCPUs (AMD EPYC).", "Our DFT code, r²SCAN DFPT Γ-point phonons, permittivity and Born charges with their ground state (8 atoms, 72 k-points, further k-points of its own for the field's response): 38 s on 16 vCPUs (AMD EPYC).", "pydefect, finite-size charge corrections, 38 runs: 2 to 5 s each on 4 vCPUs, summing to 1.8 min.", "Its runs, timed or not, include those on the perfect crystal, and the semilocal search for the defect's structures."]}}